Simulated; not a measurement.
{"formula": "ZrAu2Zn6", "space_group": "C2/m", "property": "plasma frequency and Fermi velocity", "method": {"name": "r²SCAN", "program": "The DFT code and BoltzTraP2 26.3.1", "known_error": "In our tests on 28 metals, its plasma frequencies missed the measured ones by 13% in the median and were mostly too high, most of all in the magnets Fe and FeSn, at 1.7 and 2.6 times the measured."}, "notes": ["BoltzTraP2 interpolated the bands from 2921 irreducible k-points. The sums over the Fermi surface are at 300 K, without spin–orbit coupling. The plasma frequency is Drude's, unscreened. All electrons are taken to have one mean free path λ, which isn't calculated. Correlations that make electrons heavier are left out."], "caution": "The crystal's structure or ground state is in some doubt; see the notes after the results.", "structure": {"cell": {"a": 8.404, "b": 4.222, "c": 8.352, "beta": 106.65}, "sites": [["Zr", "2a", 0, 0, 0], ["Au", "4i", 0.2964, 0, 0.7936], ["Zn", "4i", 0.0237, 0, 0.3521], ["Zn", "4i", 0.3387, 0, 0.4629], ["Zn", "4i", 0.3732, 0, 0.1535]], "relaxed_in": "r²SCAN", "starting_structure": "a calculated one from the Alexandria database"}, "values": {"plasma_frequency_eV": 4.44, "rms_fermi_velocity_1e5_m_per_s": 6.17, "resistivity_times_mean_free_path_1e-16_ohm_m2": 17.0, "lowest_plasma_frequency_eV": 3.5, "highest_plasma_frequency_eV": 5.12, "resistivity_times_mean_free_path_along_best_axis_1e-16_ohm_m2": 13.1, "resistivity_times_mean_free_path_along_worst_axis_1e-16_ohm_m2": 25.2}, "ground_state": {"method": "r²SCAN", "program": "dft", "energy_above_hull_meV_per_atom": 65, "magnetic_order": "none"}, "notes_on_the_results": {"notes": ["The plasma frequency is 5.12 eV along b, 4.53 at 4° from the normal to the bc plane and 3.50 at 4° from c, with a root mean square of 4.44. On their own k-mesh, these sums have 0.31 states per eV and atom at the Fermi level.", "The resistivity times λ is 13.1 × 10⁻¹⁶ Ω m² along b, 16.5 at 5° from a and 25.2 at 5° from the normal to the ab plane, with a harmonic mean of 17.0.", "The remaining notes are on the crystal's structure and ground state.", "Started from a learned potential's guess instead, DFT relaxes the crystal into another form, with space group C2/m and 16.18 Å³ per atom, which is 11 meV per atom lower, and which the energy above the hull doesn't count."]}, "run_times": {"this_property": ["r²SCAN single point with band energies, 9 runs (9 atoms, 300 k-points): from 10 s (bands at 320 k-points) to 24 s (bands at 973 k-points) on 16 vCPUs (AMD EPYC), summing to 2.6 min.", "BoltzTraP2, band interpolation and Boltzmann transport, 4 runs (9 atoms): from 9 s (5 bands, 164 irreducible k-points) to 69 s (6 bands, 2,921 irreducible k-points) on 4 vCPUs (AMD EPYC), summing to 1.8 min.", "Together these used 49 vCPU-minutes."]}}